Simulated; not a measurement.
{"material": "amorphous Co₈₃Zr₁₀Ta₇", "nominal_atomic_percent": {"Co": 83.0, "Ta": 7.0, "Zr": 10.0}, "how_its_cells_were_made": "The learned potential PET-OMat-S 1.0 cooled 4 melts of about 100 atoms (starting temperature 1800 K) at 14 to 44 K/ps, with its pressure corrected to DFT's, to 45% of their starting temperature, and then to 300 K in a few ps. VASP, in r²SCAN at one k-point, with collinear spin from a ferromagnetic start, then relaxed each glass's atoms and volume at 0 K. So fast a quench leaves more disorder than a real glass has, and the composition may really crystallise or unmix.", "cell": "Number 3 of 4. One cell's values scatter about the glass's.", "atoms_in_the_cell": {"Co": 83, "Ta": 7, "Zr": 10}, "structure": {"method": "A learned potential's quench, relaxed in r²SCAN by VASP.", "cubic_cell_side_angstrom": 10.762, "positions_angstrom": {"Co": [[10.47, 1.91, 8.33], [6.12, 2.32, 6.49], [1.32, 5.2, 2.35], [9.47, 5.6, 5.52], [5.49, 10.04, 3.78], [10.12, 10.61, 7.28], [9.62, 9.39, 10.75], [6.53, 7.83, 3.12], [9.28, 0.01, 5.08], [6.6, 0.98, 8.37], [0.85, 10.16, 5.42], [8.15, 8.44, 1.35], [4.17, 8.33, 2.55], [9.09, 8.84, 8.56], [3.56, 3.96, 4.15], [6.74, 6.85, 8.82], [4.55, 7.93, 9.17], [5.17, 5.86, 2.89], [9.65, 2.89, 10.4], [7.95, 6.0, 1.64], [7.83, 9.9, 3.17], [7.01, 2.32, 10.28], [8.88, 1.23, 3.1], [2.46, 9.04, 9.27], [3.5, 8.7, 7.04], [7.74, 4.03, 6.22], [8.81, 7.44, 3.53], [8.76, 0.52, 9.32], [0.92, 5.86, 6.46], [4.32, 0.31, 1.95], [8.75, 7.0, 10.14], [3.61, 4.68, 1.64], [1.61, 2.23, 9.59], [3.04, 4.51, 8.17], [5.4, 4.65, 5.53], [0.36, 7.76, 9.66], [10.61, 3.1, 2.38], [8.1, 0.25, 0.89], [0.88, 8.67, 7.49], [6.46, 1.16, 2.47], [1.25, 9.16, 0.54], [6.15, 9.64, 1.52], [4.05, 9.29, 0.31], [5.64, 0.43, 10.63], [2.99, 6.28, 3.68], [0.09, 1.7, 5.93], [2.36, 6.82, 8.2], [9.98, 4.91, 0.77], [7.96, 4.75, 10.21], [6.94, 9.33, 9.69], [4.71, 6.47, 7.35], [3.86, 2.93, 6.36], [6.07, 8.59, 7.38], [7.07, 0.6, 4.93], [7.02, 2.78, 4.32], [0.41, 6.71, 4.11], [4.74, 1.64, 4.22], [8.41, 5.4, 7.99], [5.43, 3.53, 2.82], [9.71, 5.16, 3.16], [4.94, 2.43, 0.8], [10.12, 6.75, 7.85], [3.33, 3.7, 10.34], [1.83, 8.01, 2.68], [10.06, 3.8, 6.87], [0.46, 10.35, 9.32], [2.88, 0.5, 10.52], [2.15, 10.43, 2.08], [5.83, 4.54, 0.49], [7.75, 10.19, 7.13], [2.43, 1.66, 5.04], [7.11, 8.89, 5.23], [0.46, 1.26, 3.7], [4.6, 10.19, 8.78], [9.33, 3.13, 4.5], [1.95, 7.86, 5.46], [4.31, 5.71, 9.73], [1.25, 3.71, 0.59], [3.12, 5.48, 5.96], [8.36, 3.02, 8.46], [7.04, 6.54, 6.39], [1.6, 3.1, 7.1], [8.5, 1.69, 6.59]], "Ta": [[7.3, 5.4, 4.07], [4.27, 1.96, 8.79], [4.86, 7.59, 5.05], [1.01, 3.99, 4.67], [3.04, 10.03, 4.3], [10.42, 7.16, 1.46], [5.01, 0.0, 6.32]], "Zr": [[5.93, 4.28, 8.33], [0.4, 4.79, 9.15], [2.53, 6.78, 0.39], [2.61, 2.3, 2.32], [2.18, 0.42, 7.45], [9.56, 8.24, 5.86], [8.0, 3.3, 1.78], [10.5, 9.55, 3.03], [0.08, 1.0, 0.77], [5.88, 7.17, 0.59]]}}, "density": {"method": "The volume that VASP's r²SCAN gave after the learned potential's quench.", "known_error": "Against 31 measured amorphous metals it was 3% high on average, and its root-mean-square error in a change was 9%.", "g_per_cm3": 9.42}}